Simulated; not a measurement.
{"formula": "BaBr2", "space_group": "Pnma", "property": "the formation energy and the cohesive energy", "method": {"name": "the RPA on formation and cohesion, starting from the crystal as relaxed in r²SCAN+rVV10", "program": "VASP 6.6.1", "as_run": ["VASP calculated the energy by the RPA, with exact exchange, on r²SCAN's orbitals, for the structure that r²SCAN+rVV10 relaxed, and moved no atom."], "by_quantity": ["formation energy, cohesive energy: RPA"], "in_general": "Exact exchange plus correlation in the random-phase approximation (RPA), on r²SCAN's orbitals, for the relaxed crystal, its elements and most free atoms, without vibrations. It takes metals and magnets. In our tests it missed 41 measured formation enthalpies by 0.05 eV per atom on average, and r²SCAN by 0.07. Twelve light insulators' cohesive energies were 0.1 to 0.4 eV per atom below the measurements in Goldzak et al. (2022). VASP gives the exchange and correlation energies. In a second check, our DFT code repeats them for the crystal and most elements, but no free atom. Our own scripts combine and extrapolate runs with several cutoffs, k-meshes, boxes and frozen cores.", "caveats": ["The error is judged from the changes with the k-mesh and from tests against a second program. The cohesive energy's error also has an allowance for the free atoms, which is largest, and partly a guess, for an open d shell. Both errors leave out the RPA's own error.", "The RPA's orbitals, r²SCAN's and not PBEsol's, were chosen here partly because they matched measured energies and volumes slightly better, in tests that may have included this crystal."]}, "notes": ["VASP calculated the energy by the RPA, with exact exchange, on r²SCAN's orbitals, for the structure that r²SCAN+rVV10 relaxed, and moved no atom.", "The error is judged from the changes with the k-mesh and from tests against a second program. The cohesive energy's error also has an allowance for the free atoms, which is largest, and partly a guess, for an open d shell. Both errors leave out the RPA's own error. Between two forms of one formula the elements cancel, which usually leaves an error of 0.01 to 0.025 eV per atom. The calculations went as far as 12 k-points for BaBr₂."], "structure": {"cell": {"a": 8.232, "b": 4.932, "c": 9.921}, "sites": [["Ba", "4c", 0.2487, 0.25, 0.1199], ["Br", "4c", 0.0292, 0.25, 0.8294], ["Br", "4c", 0.1438, 0.25, 0.4312]], "relaxed_in": "r²SCAN+rVV10", "starting_structure": "a measured one from the Crystallography Open Database"}, "values": {"formation_energy_by_the_RPA_in_eV_per_atom": -2.57, "cohesive_energy_by_the_RPA_in_eV_per_atom": 3.95}, "notes_on_the_results": {"notes": ["Formation energy by the RPA: −2.57 ± 0.03 eV per atom, from bcc Ba (space group Im-3m) and solid Br₂ (space group Cmce), whose energies were found beforehand. Solid Ba and Br are as r²SCAN+rVV10 relaxed them.", "r²SCAN+rVV10 itself gives a formation energy of −2.557 eV per atom.", "Cohesive energy by the RPA: 3.95 ± 0.05 eV per atom, from free atoms, without zero-point motion. For comparison, it gives 1.80 for bcc Ba and 1.17 for solid Br₂, in eV per atom.", "r²SCAN+rVV10 itself gives a cohesive energy of 4.29 eV per atom. On the same structure as the RPA, exact exchange alone gives 3.1 eV per atom. All of these leave out spin–orbit coupling, which lowers a free atom of Br, whose shell is open. That alone would make a measured cohesive energy lower, by up to about 0.10 eV per atom."], "on_the_method": {"uncertainty_of_the_calculation": {"formation energy": "0.03 eV per atom", "cohesive energy": "0.05 eV per atom"}}}, "run_times": {"this_calculation": ["Choice of k-meshes: 1 s on 4 vCPUs (AMD EPYC).", "VASP, r²SCAN ground state, 4 runs (12 atoms): from 21 s (6 k-points) to 5.7 min (432 k-points) on 16 vCPUs, summing to 7.0 min.", "VASP, RPA@r²SCAN total energy with its ground state (12 atoms, 4 k-points, 400 eV cutoff, all bands, 267 eV response cutoff): 70 min on 32 vCPUs (AMD EPYC).", "VASP, RPA@r²SCAN total energy at reduced cutoffs with its ground state (12 atoms, 4 k-points, 320 eV cutoff, bands to 220 eV, 150 eV response cutoff): 18 min on 16 vCPUs (AMD EPYC).", "VASP, RPA@r²SCAN total energy at reduced cutoffs with its ground state, 2 runs (12 atoms, 320 eV cutoff, bands to 220 eV, 150 eV response cutoff): 11 min (6 k-points) and 72 min (12 k-points) on 32 vCPUs (AMD EPYC).", "Together these used 88 vCPU-hours."]}}